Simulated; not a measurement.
{"fragment": "Si3H8", "formula": "Si3H8", "covered_by": "Si*, 14 in the cell, or 14.4 a nm²", "face": "CsCl-type RuSi(110)", "about": "Part of a network of reactions for the thermal atomic layer deposition of RuSi on itself. The slab was cut from the crystal at rev-vdW-DF2's lattice (a = 2.931 Å), and is 6.3 Å thick, with its lowest 50% of atoms held and Ru and Si outermost. In rev-vdW-DF2 it had the lowest surface energy of 8 endings of 5 low-index faces that aren't polar, each in its smallest cell, at chemical potentials midway between those of the film's equilibria with its two neighbouring solids. In rev-vdW-DF2's tests of this slab with Cl, CO and an adatom, a finer k-mesh than the energies' moved an energy of adsorption by up to 0.03 eV (1.5%), a wider cell (where the site was the same) by 0.02 eV (1.1%), and more held layers by 0.04 eV (2.2%), where the percentages are of those energies' mean size. The film is taken to be this form of the crystal, though it may grow in another, or be amorphous.", "method": "Plane-wave PAW DFT in our DFT code. rev-vdW-DF2 made the structures and vibrations, from starts that learned potentials proposed, and r²SCAN+rVV10, optB88-vdW and RPBE are single points on those structures. optB88-vdW is close kin to rev-vdW-DF2, so their agreement shows little. RPBE has no dispersion, so it binds large fragments too weakly, to the slab and to each other. A star marks what is adsorbed. Energies are electronic, with no zero-point energy unless they say so. PET-MAD ran with D3 dispersion. The slab is Ru32Si32, with its lowest 32 atoms held, in a cell of 0.97 nm² by 27.5 Å, with a dipole correction. Its k-mesh is 2×2 shifted for structures and 3×3 for energies, which are extrapolated from a Gaussian smearing of 0.2 eV. Each energy had a search for lower electronic states. rev-vdW-DF2's also tested for a magnet, and the other methods have spin only where it found one. In a bond or a structure the slab's atoms are marked (s) and the layer's (l), and z is from the slab's highest atom under the layer alone. Atoms count as bonded within 1.22 times the sum of their covalent radii plus 0.1 Å, and hollows of different stacking aren't told apart. Wavenumbers are with the slab held still, so by the reduced mass the stretch of a bond to one of its atoms is too low, by up to about half where that atom is much the lighter. The layer is held still too, so the stretch of a heavy atom's bond to one of its light atoms can be several times too low. The layer serves as the surface. Its atoms stay near their places in the lowest arrangement found in which all touch the slab, and none of the slab's moves by over about 1.8 Å. Each energy is taken against that layer alone. Whatever the equation names is added to the whole layer. Whether such a layer would form, or last at a process's temperature, isn't tested here.", "the_layer_alone_in_rev-vdW-DF2": {"copies_by_their_bonds": {"Si to 1 Ru and 1 Si": 10, "Si to 2 Ru and 1 Si": 4}, "contacts_of_bonding_length_between_copies": {"Si–Si": 22}}, "known_errors": ["Against 9 binding energies of H, O and small molecules on Ru, Rh and Ir, derived from measurements, the mean absolute error was 0.33 eV (29% of the mean size) in rev-vdW-DF2, 0.49 (43%) in r²SCAN+rVV10, 0.33 (29%) in optB88-vdW and 0.29 (25%) in RPBE. In rev-vdW-DF2, all of them were too strong. RPBE's error is mostly that of NH₃ and two alkanes, which it binds too weakly or not at all. In rev-vdW-DF2, 7 differences between them of over 0.2 eV (0.61 on average) were 25% off, and 100% had the right sign. So rev-vdW-DF2 missed our pass mark (0.2 eV and 25%, with differences under 50% off and 85% right in sign). Trends between faces are barely tested. No measured case had a halogen, a precursor or a large ligand, or was on Mo or a compound.", "That check is of clean faces. Among spectators only two values were checked, water's binding among O on Ru and CO's barrier to burning among O on Rh (with 0.44 of a layer, against the measured 0.5), and the mean absolute error was 0.18 eV (20% of the mean size) in rev-vdW-DF2, 0.33 (37%) in r²SCAN+rVV10, 0.18 (21%) in optB88-vdW and 0.27 (30%) in RPBE. These are too few for a pass.", "A lower arrangement may exist. A fragment that is no step's reactant has seldom had such a start.", "Of 161 random states and tops on covered faces, a search twice as long from another seed found one lower by over 0.1 eV for 29 (18%), by 1.12 eV at most, and only a higher one for 25. It found one for 1 of the 2 that had none.", "In 14 random cases with no spin in the narrower cells, VASP's r²SCAN+rVV10 gave the saddles' heights over their two ends within 0.008 eV of this program's on average (1.0% of their mean size), and 0.04 eV at worst."], "search": "The learned potential PET-MAD relaxed 112 starts, and then 64 changes to the lowest. The starts brought the free molecule down onto the layer, so a lower form may lie behind a barrier. Another learned potential relaxed the lowest again, with more starts. DFT relaxed 5 of the proposed structures.", "reaction": "Si3H8(g) → Si3H8*", "its_energy_eV": {"covered": {"rev-vdW-DF2": -0.54, "r²SCAN+rVV10": -0.52, "optB88-vdW": -0.64, "RPBE": 0.29, "range": "0.93 eV, 187% of their mean size (0.12 eV without RPBE)", "signs": "differ, but only by RPBE's"}}, "in_rev-vdW-DF2": {"bonded": "no bond to the slab", "bonded_on_the_clean_face": "Si to 2 Ru (×3); H to 1 Ru (×2)", "bonds_to_the_slab_Å": "none, and the nearest contact is 3.17 Å", "own_bonds_Å": {"Si1–H2": 1.5, "Si1–H3": 1.5, "Si1–H4": 1.5, "Si1–Si5": 2.35, "Si5–H6": 1.5, "Si5–H7": 1.5, "Si5–Si8": 2.35, "Si8–H9": 1.5, "Si8–H10": 1.5, "Si8–H11": 1.5}, "bader_charge_e": -0.05, "bader_charges_e": {"Si1": 1.93, "Si5": 1.28, "Si8": 1.92}, "work_function_eV": {"the_layer_alone": 4.31, "with_it": 4.34}, "wavenumbers_cm-1": "31 34 37 57 71 97 104 152 175 339 376 405 431 445 543 557 664 674 835 849 893 900 910 913 917 2115 2124 2124 2130 2135 2137 2142 2149", "structure_Å": "Si1 0.00 0.00 5.92; H2 0.48 0.11 7.34; H3 1.16 -0.38 5.07; H4 -0.50 1.34 5.49; Si5 -1.69 -1.64 5.83; H6 -2.58 -1.43 4.64; H7 -2.54 -1.52 7.06; Si8 -0.69 -3.76 5.80; H9 0.51 -3.77 4.91; H10 -0.23 -4.10 7.19; H11 -1.63 -4.83 5.34"}, "notes": ["Si3H8* is bound differently on the clean face (Si to 2 Ru (×3); H to 1 Ru (×2)), so the two faces' values are of unlike states."], "doubts": ["Some of these results are doubtful; see the notes after them."], "notes_on_the_results": {"doubts": ["On PET-MAD 82 of 112 starts of Si3H8* on the clean face broke up, so it may split as it lands. Its state is only the lowest that stayed whole."]}, "run_times": ["a search for a fragment's layers with the learned potential PET-MAD (84 atoms): 1,604 s on 16 vCPUs (AMD EPYC).", "anneals by molecular dynamics, and relaxations with a learned potential, and not DFT (78 atoms): 102 s on one shared H100.", "relaxations with a learned potential, and not DFT, 2 runs (78 to 89 atoms): 2 to 7 s each on one shared H100.", "rev-vdW-DF2 relaxation of a slab in our DFT code, 9 runs (78 to 89 atoms): 53 to 385 s each on 16 vCPUs (AMD EPYC, Intel Xeon).", "rev-vdW-DF2 single point on a slab in our DFT code, with a search for lower electronic states, 4 runs (78 to 89 atoms): 35 to 530 s each on 16 vCPUs (AMD EPYC, Intel Xeon).", "a search for a fragment's poses with the learned potential PET-MAD (89 atoms): 499 s on 16 vCPUs (AMD EPYC).", "r²SCAN+rVV10 single point on a slab in our DFT code, with a search for lower electronic states, 2 runs (78 to 89 atoms): 134 to 165 s each on 16 vCPUs (Intel Xeon).", "optB88-vdW single point on a slab in our DFT code, with a search for lower electronic states, 2 runs (78 to 89 atoms): 30 to 35 s each on 16 vCPUs (AMD EPYC).", "RPBE single point on a slab in our DFT code, with a search for lower electronic states, 2 runs (78 to 89 atoms): 29 to 31 s each on 16 vCPUs (AMD EPYC).", "rev-vdW-DF2 force constants of an adsorbate by finite differences in our DFT code, 2 runs (89 atoms): 351 to 505 s each on 16 vCPUs (AMD EPYC, Intel Xeon)."]}